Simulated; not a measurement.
{"formula": "Fe2CoPd3", "space_group": "Cmmm", "property": "plasma frequency and Fermi velocity", "method": {"name": "r²SCAN", "program": "The DFT code and BoltzTraP2 26.3.1", "known_error": "In our tests on 28 metals, its plasma frequencies missed the measured ones by 13% in the median and were mostly too high, most of all in the magnets Fe and FeSn, at 1.7 and 2.6 times the measured."}, "notes": ["BoltzTraP2 interpolated the bands from 1017 irreducible k-points. The sums over the Fermi surface are at 300 K, without spin–orbit coupling. The plasma frequency is Drude's, unscreened. All electrons are taken to have one mean free path λ, which isn't calculated. Correlations that make electrons heavier are left out.", "These are the figures of the magnetic order that is given, and can change much with that order.", "The remaining notes are on the crystal's structure and ground state.", "r²SCAN puts the magnetic metals Cr, Fe and Co too low in energy beside many of their compounds, so one that has been made can seem unstable, most of all where that element is among its competing phases.", "r²SCAN can give a metal moments that are too large, or that the real one lacks, and can choose the wrong order."], "values": {"plasma_frequency_eV": 6.02, "rms_fermi_velocity_1e5_m_per_s": 5.61, "resistivity_times_mean_free_path_1e-16_ohm_m2": 10.7, "lowest_plasma_frequency_eV": 5.76, "highest_plasma_frequency_eV": 6.44, "resistivity_times_mean_free_path_along_best_axis_1e-16_ohm_m2": 9.38, "resistivity_times_mean_free_path_along_worst_axis_1e-16_ohm_m2": 13.2, "spin_polarisation_of_current_percent": 67}, "structure": {"cell": {"a": 3.771, "b": 11.561, "c": 3.728}, "sites": [["Fe", "4i", 0, 0.3391, 0], ["Co", "2a", 0, 0, 0], ["Pd", "2c", 0.5, 0, 0.5], ["Pd", "4j", 0, 0.1669, 0.5]], "relaxed_in": "r²SCAN", "starting_structure": "a calculated one from the Alexandria database"}, "ground_state": {"method": "r²SCAN", "program": "dft", "energy_above_hull_meV_per_atom": 93, "magnetic_order": "ferromagnetic"}, "notes_on_the_results": {"notes": ["The plasma frequency is 6.44 eV along c, 5.83 along a and 5.76 along b, with a root mean square of 6.02.", "The resistivity times λ is 9.38 × 10⁻¹⁶ Ω m² along c, 10.2 along a and 13.2 along b, with a harmonic mean of 10.7.", "The mean plasma frequency is 5.50 eV for the majority spin and 2.45 eV for the minority spin, which add in squares. In these sums the two spins have 0.12 and 0.48 states per eV and atom, with root-mean-square velocities of 11.5 and 2.55 × 10⁵ m/s. With one relaxation time, the current's spin polarisation is 67%, in favour of the majority spin."]}, "run_times": {"this_property": ["r²SCAN single point with band energies, 6 runs (6 atoms, 1,080 k-points, spin-polarised): from 11 s (bands at 399 k-points) to 28 s (bands at 320 k-points) on 16 vCPUs (AMD EPYC), summing to 1.9 min.", "BoltzTraP2, band interpolation and Boltzmann transport, 3 runs (6 atoms, 14 bands): from 25 s (156 irreducible k-points) to 32 s (1,017 irreducible k-points) on 4 vCPUs (AMD EPYC), summing to 84 s.", "Together these used 35 vCPU-minutes."]}}